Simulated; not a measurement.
{"formula": "RbBr", "space_group": "Fm-3m", "property": "relaxed structure and ground state", "method": {"name": "r²SCAN", "program": "ABINIT 10.8.3", "in_general": "The crystal is relaxed with density functional theory in ABINIT, a plane-wave PAW code, using r²SCAN, a meta-GGA functional, with spin. DFT starts from a learned potential's guess (PET-MAD or PET-OMat) where that lies near the starting structure, and from the starting structure too where the guess goes far. A few collinear magnetic orders are tried wherever a moment survives, and the relaxation keeps the starting symmetry unless such an order lowers it. All this is at 0 K, for perfectly ordered crystals, without zero-point energy, spin–orbit coupling, a Hubbard U or long-range dispersion forces. ABINIT's PAW files are the JTH set, which was made with PBE."}, "structure": {"cell": {"a": 6.94}, "sites": [["Rb", "4a", 0, 0, 0], ["Br", "4b", 0.5, 0.5, 0.5]], "relaxed_in": "r²SCAN", "starting_structure": "a measured one from the Crystallography Open Database", "before_relaxation": {"space_group": "Fm-3m", "cell": {"a": 6.877}, "sites": [["Rb", "4a", 0, 0, 0], ["Br", "4b", 0.5, 0.5, 0.5]]}}, "values": {"volume_Å3_per_atom": 41.79, "density_g_per_cm3": 3.29, "formation_energy_eV_per_atom": -1.984, "band_gap_eV": 4.86, "least_direct_gap_eV": 4.86, "magnetic_order": "none"}, "measured": ["Measured at an unlisted temperature: a = 6.877 Å (source paper unknown; COD 9009737). That cell is probably in the old kX units, and so may be 0.2% too short. The relaxed volume is 2.8% larger.", "That cell is probably in kX units, and so 0.2% too short, which makes its volume 0.6% too small."], "notes_on_the_results": {"notes": ["Relaxed RbBr: space group Fm-3m, 2 atoms in the primitive cell, 41.79 Å³ per atom, 3.29 g/cm³", "Neighbours: Rb has 6 Br at 3.47 Å [RbBr₆ octahedron]. Br has 6 Rb at 3.47 Å.", "Formation energy: −1.984 eV per atom, from bcc Rb (space group Im-3m) and solid Br₂ (space group Cmce).", "Magnetism: no moments survive from a start with parallel spins.", "Band gap (r²SCAN): 4.86 eV, direct, at Γ."]}, "run_times": {"this_calculation": ["ABINIT, r²SCAN single point (2 atoms, 4×4×4 k-mesh, spin-polarised, light settings): 38 s on 16 vCPUs (AMD EPYC).", "The learned potential PET-OMat, finite-difference Hessian to precondition DFT's relaxation, 2 runs (2 atoms): 8 to 9 s each on 4 vCPUs.", "ABINIT, r²SCAN relaxation, 2 runs (2 atoms, 3 steps): 90 s (4×4×4 k-mesh) and 1.8 min (6×6×6 k-mesh) on 16 vCPUs (AMD EPYC).", "ABINIT, r²SCAN single point with band energies (2 atoms, 5×5×5 k-mesh, bands at 49 k-points): 48 s on 16 vCPUs (AMD EPYC).", "Together these used 77 vCPU-minutes."]}}